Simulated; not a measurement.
{"title": "A matched pair for the selective deposition of Ni: Ni(dmap)₂, with aniline as the inhibitor, on TiN(100) and on SiO₂", "precursor": "Ni(dmap)₂ [bis(1-dimethylamino-2-propoxo)nickel]", "inhibitor": "aniline", "co-reactant": "H₂ [hydrogen]", "series": ["Selective deposition: Ni(dmap)₂ [bis(1-dimethylamino-2-propoxo)nickel], after aniline, on two surfaces. The first is each member in turn, and the second is amorphous SiO₂ with 4.1 OH per nm²", "Selective deposition: each precursor, after aniline, on two surfaces. The first is bare TiN(100), and the second is amorphous SiO₂ with 4.1 OH per nm²"], "method": "Plane-wave PAW DFT, on periodic slabs. Learned potentials quenched any glass and proposed the poses and paths, and r²SCAN+rVV10 refined the lowest, so it gives the structures, bond lengths and charges. The other functionals' energies are single points on those structures, with hybrids only where the slab has a gap. A lower pose or path may exist, and only a few sorts of first reaction were searched. On a layer those were up to three sorts at what is left of the surface, and one attack on the inhibitor.", "known_errors": "Such calculations failed our test of whether they predict a measured selectivity. A kinetic rule, which we fixed beforehand, turned their energies into a call of growth on one surface, on the other, or with no selectivity. It was right for 22 of 50 published cases (44%), where always saying “no selectivity” is right for 25. Of the 25 selective cases it got 6 and had 3 backwards, and it called 9 of the other 25 selective. Where all the functionals agreed it was right for 19 of 38. On 24 further cases it got 11, as does that same guess. This tests the slabs, the energies and that rule together, and says nothing of any one energy's accuracy. The simpler comparisons of rates that are given here weren't tested themselves, and neither they nor the methods' agreement should be read as a forecast of whether or where a film grows. Each surface is one small, ideal patch, which is taken to stay as it is. A rate is that of the most reactive site that was found, however scarce, so a face with few such sites can seem as reactive as one with many. Steps, grain boundaries, dirt, later reactions, the precursor's decomposition in the gas and the growth of nuclei are left out, so a ratio of first steps' rates isn't a film's selectivity. This method's transition states missed our check against measurements: r²SCAN+rVV10 put 18 of 19, mostly of small molecules on silicon and metals, lower against the gas than experiments do, and was off by 0.38 eV on average (76% of their mean size, or 3.7 decades in a rate at 250 °C), and rev-vdW-DF2 by 0.30 eV (59%). A second check judged r²SCAN+rVV10's mean errors by pass marks that we fixed beforehand. Its measurements are mostly of small molecules, and its desorptions mostly of weakly bound ones, near 200 K. The 55 free-energy barriers to desorption from metals were 22% off, mostly too high, which passes, but is no better than guessing one value for all (rev-vdW-DF2 was 30% off, mostly too low, and misses). Without Au and Ag r²SCAN+rVV10's error is 32%, which would miss. The 31 on bare oxides and graphite were 18% off, which passes (rev-vdW-DF2 was 29% off, and misses). The 20 prefactors of desorption were 1.5 decades off, mostly too high, which only just passes, but is no better than guessing one value for all. The 16 free-energy barriers to a first reaction on metals were 26% off, mostly too low, which misses (rev-vdW-DF2 was 26% off, mostly too low, and misses). The 14 free-energy barriers to a layer's decomposition on metals were 51% off, mostly too high, which misses, and is no better than guessing one value for all (rev-vdW-DF2 was 50% off, and misses). The worst was four times too high, in a perfect layer that left its fragments no free site, and 3 more layers gave no value. The 10 chances that a precursor reacts at a collision were 4.2 decades off, too high in 8, which misses, and is no better than guessing one value for all (rev-vdW-DF2 was 4.0 decades off, too high in 8, and misses). About half of those references are our estimates from the dose that saturates a face, whereas the calculation is for its best site. The 12 chances that H₂ or CH₄ reacts at a collision with a metal were 1.6 decades off, too high in 12, which passes (rev-vdW-DF2 was 1.0 decades off, too high in 10, and passes). The 43 full layers' densities were 27% off, which misses. On metals the outcome was right for 42 of 43 molecules that react on heating, and 18 of 27 that leave whole, which misses. Another 5 of its slowest cases hadn't ended. No rate was checked for a precursor of Mo, Ru or Hf, on a native oxide, or for any precursor on a layer. The SiO₂ slab isn't in its lowest form. The values here count from the slab as it was prepared, unless they say otherwise.", "definitions": "Energies are electronic ones, in eV, with no zero-point term. A binding energy, a top and a reaction energy count from the surface and the molecule apart, and are negative where they lie lower. A reaction's top is its highest saddle, or what stands in for one, and its products may lie higher still. Its barrier is that top above the whole molecule's bound state, as it's given. No barrier was searched between that state and the gas or a path's start, so the desorption barrier is taken as the binding's size. A reaction's values are those of the site where its path was followed, and its product may lie lower at another. A table of the fastest reaction's rates takes each method's own fastest at each temperature. But on a layer each reaction's way in from the gas was followed too, and gives the top where it's the harder step. A layer's loss counts from the intact layer, with any co-reactant apart. It's that of one of the better-held molecules, so a weaker one may go sooner, and the last ones later. A method that has no value for it is given r²SCAN+rVV10's in the fates. Those and the uptakes are a freshly dosed layer's, before any co-reactant. A star marks what is bound to the surface, and ·H a molecule or ligand that has taken up a hydrogen.", "rates": {"about": "Rates are by transition-state theory, from each named method's energies on r²SCAN+rVV10's structures, with a value for each temperature. The spread is the range of the methods' logarithms. rev-vdW-DF2 and optB88-vdW are close kin, so their agreement shows little. Gases are ideal, with their translation, rigid rotation, symmetry number and spin. Calculated vibrations are r²SCAN+rVV10's harmonic ones, of the whole molecule and of the surface's light atoms that it engages. A small imaginary one counts as real, and any under 50 cm⁻¹ is raised to that. Estimated vibrations come from a rule of ours, which turns a gas's rigid motions into soft vibrations and is fitted to calculated ones, so their prefactors are only typical ones. On 919 calculated states, most of them outside that fit, it misses the free energy's thermal part by 12% on average (about 13-fold in a rate at 280 °C), and by far more with bulky ligands, so it's shifted to match a like calculated state where there is one. For a bulky precursor that is bonded or reacting on an insulator's layer, that shift instead comes from fits of ours to how tightly its structure is held, made on about 4,000 calculated states. With each face left out in turn, they miss those states' thermal part by 5% on average (about threefold in a rate at 250 °C). They're less sure in the most crowded states, and at a top that is no saddle. On a conductor's layer the same fits are used, and are less sure, since they were made on insulators. They're corrected there by half of their mean miss on the clean face, for that precursor or else for others. Every site is taken to cover 0.2 nm², to match the calculated one, to ignore its neighbours and to trap each molecule that strikes it while it's empty. Desorption follows from that by detailed balance. “At once” marks a constant over kT/h, about 10¹³ s⁻¹, where this theory fails and no spread is given. A reaction's rate is how fast an unreacted site is converted for good, if that were its only reaction. A product can fall back until its by-product leaves, or until a further step uses it up, which is assumed to take a second. Only the time that a site spends unreacted is counted, so a rate can exceed that step's. A reaction with no barrier, whose product lies below the bound molecule, is taken straight from the gas, with no wait as that molecule, so its rate is an upper limit. A layer's group that leaves as a molecule counts as lost only once it's in the gas. An H atom that splits off an arriving molecule on a metal is assumed not to return. The rate includes the wait for a molecule, so it can't exceed the collisions, and methods that all reach that limit may still differ on the barrier. Tunnelling, other conformers and a weakly bound molecule's free gliding are left out, so the spread isn't the whole error. These are single steps on an ideal face, and not rates of growth.", "celsius": [150, 250, 350], "pressures_Pa": {"precursor": 10, "inhibitor": 100, "co-reactant": 100}}, "surfaces": {"TiN(100)": {"is": "bare TiN(100)", "work_function_eV": {"r²SCAN+rVV10": 2.78}}, "SiO₂": {"is": "amorphous SiO₂ with 4.1 OH per nm²", "note": "This is one patch of 1.5 nm² of one glass, whose sites differ from each other and from other patches'. It has strained small rings, and hollows about 5 Å deep.", "slab's_band_edges_from_the_vacuum_eV": {"r²SCAN+rVV10": {"highest_filled": -8.15, "lowest_empty": -1.93}, "HSE06-D3(BJ)": {"highest_filled": -9.09, "lowest_empty": -1.75}}}}, "precursor_on_the_clean_surfaces": {"TiN(100)": {"cell": "1.78 nm², 160 atoms before the gas, 3×3 k-points and 540 eV", "doubts": ["Some of these results are doubtful; see the notes after them."], "whole_molecule": {"held_by": "2 bonds between its O and the face's Ti and 1 bond between its Ni and the face's N", "shortest_distances_Å": {"its O to the face's Ti": 1.93, "its Ni to the face's N": 1.85}, "its_most_stretched_bond": "Ni–N, by 83%", "bader_charge_of_the_bound_molecule_e": -0.88, "binding_energy_eV": {"r²SCAN+rVV10": -2.85, "rev-vdW-DF2": -2.57, "optB88-vdW": -2.93, "spread": "0.36 eV (13%)"}, "vibrations": "calculated", "desorption": {"log10_rate_constant_per_second": {"r²SCAN+rVV10": [-16.3, -9.9, -5.6], "rev-vdW-DF2": [-13.0, -7.2, -3.3], "optB88-vdW": [-17.2, -10.6, -6.2], "spread": [4.2, 3.4, 2.9]}}}, "fastest_reaction_by_r²SCAN+rVV10_at_250_C": {"equation": "Ni(dmap)₂ → NiC₅H₁₂NO* + C₅H₁₂NO*", "doubts": ["Some of these results are doubtful; see the notes after them."], "sort": "a reaction in which its Ni–N bond parts", "bader_charge_of_the_gas's_atoms_at_its_end_e": -0.93, "vibrations": "calculated", "notes_on_the_results": {"doubts": ["No barrier was found on the path to its product, so its rate is an upper limit.", "Its path starts from a shallow minimum 1.70 eV above the bound molecule in r²SCAN+rVV10, so a molecule that has settled needs at least that much.", "Its reaction energy is that of a lower form of the product, to which no way was calculated."]}}, "other_reactions": [{"equation": "Ni(dmap)₂ → Ni(dmap)* + dmap*", "doubts": ["Some of these results are doubtful; see the notes after them."], "notes_on_the_results": {"doubts": ["At 250 °C its product mostly falls back.", "Another proposed path, which might be lower, came to nothing in DFT.", "One of its bonds parts where no saddle was located, so its saddle is that of another stage."]}}, {"equation": "Ni(dmap)₂ → C₁₀H₂₃N₂NiO₂* + H*, by C–H scission, with the H going to the face's N", "doubts": ["Some of these results are doubtful; see the notes after them."], "notes_on_the_results": {"doubts": ["At 250 °C its product mostly falls back.", "Another proposed path, which might be lower, came to nothing in DFT."]}}], "notes_on_the_results": {"doubts": ["The bound molecule has a bond far longer than in the gas (Ni–N, by 83%), so it's only loosely called whole. Its binding, and the barriers that count from it, are those of a molecule that has already opened or partly come apart."]}}, "SiO₂": {"cell": "1.45 nm², 101 atoms before the gas, 1×1 k-points and 540 eV", "whole_molecule": {"held_by": "2 hydrogen bonds between its O and the face's H", "shortest_distances_Å": {"its O to the face's H": 1.37}, "bader_charge_of_the_bound_molecule_e": 0.19, "binding_energy_eV": {"r²SCAN+rVV10": -1.97, "rev-vdW-DF2": -1.84, "optB88-vdW": -2.22, "HSE06-D3(BJ)": -2.06, "ωB97M-V": -1.96, "spread": "0.38 eV (19%)"}, "vibrations": "calculated", "desorption": {"log10_rate_constant_per_second": {"r²SCAN+rVV10": [-3.7, 0.7], "rev-vdW-DF2": [-2.1, 1.9], "optB88-vdW": [-6.6, -1.7, 1.6], "HSE06-D3(BJ)": [-0.1, 2.9], "ωB97M-V": [0.8, 3.7]}}}, "fastest_reaction_by_r²SCAN+rVV10_at_250_C": {"equation": "O–H* + Ni(dmap)₂ → O–Ni(dmap)* + Hdmap", "doubts": ["Some of these results are doubtful; see the notes after them."], "sort": "exchange of its dmap with the face's O–H", "lengths_at_its_top_Å": {"O–H, parting": 1.06, "H–O, forming": 1.4, "Ni–O, forming": 2.52}, "reaction_energy_with_the_by_product_in_the_gas_eV": {"r²SCAN+rVV10": -0.28, "rev-vdW-DF2": 0.06, "optB88-vdW": -0.13, "HSE06-D3(BJ)": -0.78, "ωB97M-V": -0.48, "spread": "0.84 eV (300%)"}, "desorption_barrier_of_the_by_product_eV": {"r²SCAN+rVV10": 1.54, "rev-vdW-DF2": 1.09, "optB88-vdW": 1.31, "HSE06-D3(BJ)": 1.32, "ωB97M-V": 1.59, "spread": "0.50 eV (32%)"}, "vibrations": "calculated and estimated", "notes_on_the_results": {"doubts": ["The total spin changes on its way, and that crossing wasn't calculated.", "Its top has no imaginary vibration among the atoms that were moved, so it's very flat, or needs more of the face to move."]}}}}, "inhibitor_on_the_clean_surfaces": {"TiN(100)": {"cell": "1.16 nm², 104 atoms before the gas, 3×3 k-points and 510 eV", "whole_molecule": {"held_by": "1 bond between its N and the face's Ti", "shortest_distances_Å": {"its N to the face's Ti": 2.37}, "bader_charge_of_the_bound_molecule_e": -0.05, "binding_energy_eV": {"r²SCAN+rVV10": -1.35, "rev-vdW-DF2": -1.16, "optB88-vdW": -1.31, "spread": "0.19 eV (14%)"}, "vibrations": "calculated", "desorption": {"log10_prefactor_per_second_at_250_C": 17.6, "log10_rate_constant_per_second": {"r²SCAN+rVV10": [2.8, 5.7, 7.6], "rev-vdW-DF2": [5.0, 7.5, 9.1], "optB88-vdW": [3.2, 6.0, 7.9], "spread": [2.2, 1.8, 1.5]}}}, "fastest_reaction_by_r²SCAN+rVV10_at_250_C": {"equation": "aniline → NHPh* + H*, by N–H scission, with the H going to the face's N", "doubts": ["Some of these results are doubtful; see the notes after them."], "sort": "scission of its N–H bond at the face's N", "lengths_at_its_top_Å": {"N–H, parting": 1.37, "H–N, forming": 1.25}, "bader_charge_of_the_gas's_atoms_at_its_end_e": -0.31, "reaction_energy_eV": {"r²SCAN+rVV10": -0.71, "rev-vdW-DF2": -0.42, "optB88-vdW": -0.57, "spread": "0.29 eV (41%)"}, "vibrations": "calculated and estimated", "log10_prefactor_per_second_at_250_C": 12.7, "notes_on_the_results": {"doubts": ["By r²SCAN+rVV10 at 250 °C its H could return within a second, so its rate holds only if that H is carried off."]}}, "other_reactions": [{"equation": "aniline → C₆H₆N* + H*, by C–H scission, on the face's metal atoms", "doubts": ["Some of these results are doubtful; see the notes after them."], "r²SCAN+rVV10": {"reaction_energy_eV": -0.55}, "notes_on_the_results": {"doubts": ["Its reaction energy is that of a lower form of the product, to which no way was calculated."]}}, {"equation": "aniline → C₆H₆N* + H*, by C–H scission, with the H going to the face's N", "r²SCAN+rVV10": {"reaction_energy_eV": -0.03}, "notes_on_the_results": {"doubts": ["At 250 °C its product mostly falls back."]}}]}, "SiO₂": {"cell": "1.45 nm², 101 atoms before the gas, 1×1 k-points and 540 eV", "whole_molecule": {"held_by": "1 hydrogen bond between its N and the face's H", "shortest_distances_Å": {"its N to the face's H": 1.73}, "bader_charge_of_the_bound_molecule_e": 0.11, "binding_energy_eV": {"r²SCAN+rVV10": -1.13, "rev-vdW-DF2": -1.03, "optB88-vdW": -1.3, "HSE06-D3(BJ)": -1.16, "ωB97M-V": -1.17, "spread": "0.27 eV (24%)"}, "vibrations": "calculated", "desorption": {"log10_prefactor_per_second_at_250_C": 17.4, "log10_rate_constant_per_second": {"r²SCAN+rVV10": [7.5, 9.0], "rev-vdW-DF2": [6.3, 8.5, 9.9], "optB88-vdW": [5.8, 7.7], "HSE06-D3(BJ)": [7.2, 8.8], "ωB97M-V": [7.1, 8.7]}}}, "fastest_reaction_by_r²SCAN+rVV10_at_250_C": {"equation": "OH* + aniline → NHPh* + H₂O", "doubts": ["Some of these results are doubtful; see the notes after them."], "sort": "condensation of its N–H with the face's O–H group", "lengths_at_its_top_Å": {"N–H, parting": 1.34, "O–H, parting": 1.34, "Si–N, forming": 1.85, "H–O, forming": 1.18}, "desorption_barrier_of_the_by_product_eV": {"r²SCAN+rVV10": 0.5, "rev-vdW-DF2": 0.38, "optB88-vdW": 0.46, "HSE06-D3(BJ)": 0.39, "ωB97M-V": 0.47, "spread": "0.12 eV (24%)"}, "vibrations": "calculated", "log10_prefactor_per_second_at_250_C": 11.8, "notes_on_the_results": {"doubts": ["An approximate top stands in for its transition state, so its rate is rough.", "Its top is a saddle that a separate search of ours found, and wasn't converged again here."]}}, "other_reactions": [{"equation": "aniline → NHPh* + H*, by N–H scission, opening one of the face's Si–O bonds", "r²SCAN+rVV10": {"reaction_energy_eV": -0.46}, "notes_on_the_results": {"doubts": ["At 250 °C its product mostly falls back."]}}]}}, "inhibitor_layers": {"TiN(100)": {"form": "a layer of C₆H₆N from aniline, held by N–Ti bonds (aniline → C₆H₆N* + ½ H₂)", "doubts": ["Some of these results are doubtful; see the notes after them."], "molecules_in_the_cell": 8, "height_Å": 6.5, "bonds_to_the_face": {"N–Ti": {"for_each_molecule": 1.0, "mean_Å": 1.97}}, "share_of_the_face_hidden_from_above": 0.92, "widest_opening_from_above_Å": 0.9, "widest_opening_with_one_missing_Å": 2.0, "energy_of_adding_the_first_eV": {"r²SCAN+rVV10": -1.27, "rev-vdW-DF2": -0.99, "optB88-vdW": -1.19, "spread": "0.28 eV (22%)"}, "loss_by_H₂": {"equation": "C₆H₆N* + H₂ → aniline + H*", "note": "In r²SCAN+rVV10 its top is crossed far faster than this, and the rate is set by the escape of what leaves.", "reaction_energy_with_the_by_product_adsorbed_eV": {"r²SCAN+rVV10": -0.02, "rev-vdW-DF2": 0.06, "optB88-vdW": 0.09, "spread": "0.11 eV"}, "reaction_energy_with_the_by_product_in_the_gas_eV": {"r²SCAN+rVV10": 1.66, "rev-vdW-DF2": 1.6, "optB88-vdW": 1.86, "spread": "0.26 eV (16%)"}, "vibrations": "calculated", "log10_rate_per_molecule_per_second": {"r²SCAN+rVV10": [-11.3, -7.4, -4.8], "rev-vdW-DF2": [-10.7, -6.9], "optB88-vdW": [-13.8, -9.4, -6.5]}}, "notes_on_the_results": {"doubts": ["The program warned of the cell with 4 molecules (density in vacuum).", "The program warned of the cell with 5 molecules (density in vacuum).", "The program warned of the cell with 6 molecules (density in vacuum).", "The program warned of the cell with 7 molecules (density in vacuum).", "The program warned of the cell with 8 molecules (density in vacuum).", "The program warned of the cell with 9 molecules (density in vacuum).", "The program warned of the layer with a hole (density in vacuum)."]}}, "SiO₂": {"form": "a layer of C₆H₆N from aniline, held by N–Si bonds, in place of some of the face's OH (aniline + OH* → C₆H₆N* + H₂O)", "molecules_in_the_cell": 5, "molecules_per_nm2": 3.4, "bonds_to_the_face": {"N–Si": {"mean_Å": 1.7}}, "hydrogen_bonds": {"the face's O–H to its N": {"for_each_molecule": 0.2, "mean_Å": 1.78}, "its N–H to the face's O": {"for_each_molecule": 0.2, "mean_Å": 2.17}}, "share_of_the_face_hidden_from_above": 0.81, "widest_opening_from_above_Å": 3.2, "widest_opening_with_one_missing_Å": 4.3, "energy_of_adding_the_first_eV": {"r²SCAN+rVV10": 0.11, "rev-vdW-DF2": 0.12, "optB88-vdW": -0.07, "HSE06-D3(BJ)": -0.05, "ωB97M-V": 0.0, "spread": "0.19 eV (173%)"}, "notes_on_the_results": {"doubts": ["By r²SCAN+rVV10 this form wouldn't be taken up in 100 s at 100 Pa and then stay for a second, between 100 and 300 °C, so the layer may not form.", "At 200 °C, with the inhibitor at 100 Pa and what it gives off at 0.1 Pa, this layer's free energy is about 0.4 eV a cell above that of a layer of 1 molecule, by r²SCAN+rVV10 and a lone molecule's thermal terms. So it would fill only with more of the inhibitor, or less of that gas."]}}}, "precursor_on_a_full_layer": {"TiN(100)": {"cell": "1.78 nm², with 264 atoms in the slab and its layer, 2×2 k-points and a cutoff of 540 eV", "not_searched": ["The clean face's reaction Ni(dmap)₂ → C₁₀H₂₃N₂NiO₂* + H*, by C–H scission, with the H going to the face's N wasn't searched here."], "whole_molecule": {"held_by": "no bond or hydrogen bond, going by distances", "shortest_distances_Å": {"its Ni to an inhibitor's H": 2.58}, "height_of_its_Ni_above_the_undisturbed_layer's_highest_heavy_atom_Å": 3.4, "bader_charge_of_the_bound_molecule_e": 0.13, "binding_energy_eV": {"r²SCAN+rVV10": -0.77, "rev-vdW-DF2": -0.69, "optB88-vdW": -1.0, "spread": "0.31 eV (40%)"}, "vibrations": "estimated", "desorption": {"log10_prefactor_per_second_at_250_C": 19.0, "log10_rate_constant_per_second": {"r²SCAN+rVV10": [11.2, 12.7, "at once"], "rev-vdW-DF2": [12.2, "at once", "at once"], "optB88-vdW": [8.4, 10.5, 11.8], "spread": [3.8, null, null]}}}}, "SiO₂": "It wasn't calculated, since this layer isn't shown to stay at any of these temperatures, by any of the methods."}, "precursor_on_a_layer_with_one_molecule_missing": {"TiN(100)": {"cell": "1.78 nm², with 251 atoms in the slab and its layer, 2×2 k-points and a cutoff of 540 eV", "not_searched": ["The clean face's reaction Ni(dmap)₂ → C₁₀H₂₃N₂NiO₂* + H*, by C–H scission, with the H going to the face's N wasn't searched here.", "The products of scission of its Ni–dmap bond didn't keep their bonds as DFT relaxed them."], "whole_molecule": {"held_by": "no bond or hydrogen bond, going by distances", "shortest_distances_Å": {"its Ni to an inhibitor's H": 2.76}, "height_of_its_Ni_above_the_undisturbed_layer's_highest_heavy_atom_Å": 2.6, "bader_charge_of_the_bound_molecule_e": 0.09, "binding_energy_eV": {"r²SCAN+rVV10": -0.9, "rev-vdW-DF2": -0.78, "optB88-vdW": -1.1, "spread": "0.32 eV (36%)"}, "vibrations": "estimated", "desorption": {"log10_prefactor_per_second_at_250_C": 19.0, "log10_rate_constant_per_second": {"r²SCAN+rVV10": [9.7, 11.5, 12.7], "rev-vdW-DF2": [11.1, 12.6, "at once"], "optB88-vdW": [7.3, 9.5, 11.0], "spread": [3.8, null]}}}}, "SiO₂": "It wasn't calculated, since this layer isn't shown to stay at any of these temperatures, by any of the methods."}, "comparison": {"about": "These are calculated steps on ideal slabs, and no forecast of whether or where a film grows, even where the methods agree. A rule that we built on such steps called 22 of 50 published cases of selective deposition rightly (44%), where always saying “no selectivity” gets 25. What follows comes from the same states as the rates above. The precursor's uptake is how often an empty site gains it for at least a second. Where the bound molecule stays that long, every collision is assumed to count, less any that a calculated saddle before that state turns back. Otherwise it's the collisions times the chance of its likeliest reaction that leaves its central atom there. It has a range where a product can fall back or carry that atom off, or where the whole molecule, if it ignored its neighbours, would fill most sites but leaves within a second, as the further step that uses that state up takes a second or no time. Where r²SCAN+rVV10 has a by-product leave within that second, its calculated exit is the further step, and gives no range. By our own criterion the inhibitor stays where a lone molecule takes the layer's form within 100 s at 100 Pa, and then can't return to the gas within a second. A form that loses an H to a metal, or an acidic one to a bare metallic nitride's N or a metal's adsorbed O (whose hop to the metal is assumed), stays instead unless it's over 0.2 eV uphill in free energy, with that H adsorbed or gone as H₂ at 0.1 Pa, and always where we lack the H's energy. The layer is then taken to be complete, unless heat removes one of its molecules, or takes one over the top of a scission on a metal (other than a β hydrogen's), within a second, which may only thin it, and the precursor then has no rate. Nor has it where a form that wouldn't last crosses such a top, or loses one of two fragments other than H, sooner than it returns to the gas. Otherwise, where no form stays the surface is taken to be clean, though a few molecules may still break there, and where only another form does, whose layer wasn't calculated, the precursor has no rate. A layer is full by our own cut-off on what a further molecule gains, and a missing molecule's site is as it was before the inhibitor came. Further bonds, cross-links and reactions of a molecule's leftover ligands are left out, and only a few sorts of loss were searched. A form that has given off a by-product is assumed not to return, though on a hydroxylated oxide it might, by taking a neighbouring OH's proton.", "the_inhibitor's_fate": {"TiN(100)": {"note": "These leave out its decomposition, which has no calculated rate.", "r²SCAN+rVV10": ["stays unless it decomposes", "stays unless it decomposes", "stays unless it decomposes"], "rev-vdW-DF2": ["stays unless it decomposes", "stays unless it decomposes", "stays unless it decomposes"], "optB88-vdW": ["stays unless it decomposes", "stays unless it decomposes", "stays unless it decomposes"]}, "SiO₂": {"r²SCAN+rVV10": ["reacts too slowly to stay", "reacts too slowly to stay", "reacts too slowly to stay"], "rev-vdW-DF2": ["reacts too slowly to stay", "reacts too slowly to stay", "reacts too slowly to stay"], "optB88-vdW": ["reacts too slowly to stay", "reacts too slowly to stay", "reacts too slowly to stay"], "HSE06-D3(BJ)": ["reacts too slowly to stay", "reacts too slowly to stay", "reacts too slowly to stay"], "ωB97M-V": ["reacts too slowly to stay", "reacts too slowly to stay", "reacts too slowly to stay"]}}, "log10_of_the_precursor's_uptake_on_TiN(100)_over_that_on_SiO₂": {"without the inhibitor": {"r²SCAN+rVV10": [0.0, 0.0, 0.0], "rev-vdW-DF2": [0.0, 0.1, 0.2], "optB88-vdW": [0.0, 0.0, 0.0], "spread": [0.0, 0.1, 0.2]}}, "at_250_C": {"the inhibitor": "By r²SCAN+rVV10, on TiN(100) the inhibitor stays unless it decomposes, and on SiO₂ it reacts too slowly to stay. On TiN(100) the layer's form lasts only if the H that it loses is carried off. On TiN(100) no rate is given for the layer's loss by heat. On SiO₂ the inhibitor would react in about 10^4.9 s, so a longer dose or a slightly lower barrier would leave some of it. On SiO₂ the inhibitor's own barrier is rough, as its top is no saddle.", "without the inhibitor": "By r²SCAN+rVV10, on TiN(100) the precursor binds by 2.9 eV and stays, and is assumed to be taken up at every collision, which is an upper limit, as any barrier on its way in is left out. On TiN(100) its bound state already has a bond far longer than in the gas, and so is partly reacted. On SiO₂ the precursor is taken up by reacting (O–H* + Ni(dmap)₂ → O–Ni(dmap)* + Hdmap), at about 10^4 s⁻¹. Its calculated uptake is within tenfold on the two by all 3 methods. It's over 1 s⁻¹ on both by all 3 methods."}}}